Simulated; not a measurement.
{"formula": "Na3LiTi2F12", "space_group": "P-42_1c", "property": "spin–orbit splittings at the band edges", "method": {"name": "r²SCAN with spin–orbit coupling", "program": "dft", "known_error": "In our tests on 11 semiconductors with no atom heavier than tellurium, r²SCAN's split-off energies were typically 5% under the measured ones (in Carrier and Wei, arXiv:cond-mat/0403409), while its gaps are usually too narrow, and its spin splittings have had only one test against measurement (Sakano et al., arXiv:1205.3005)."}, "notes": ["The bands, and so the gap, were made self-consistent with spin–orbit coupling, with no atom moved.", "Coordinates of k are in the reciprocal axes of the conventional cell.", "The remaining notes are on the crystal's structure and ground state.", "The gap of a halide in r²SCAN is typically 25 to 35% too narrow, by our tests."], "structure": {"cell": {"a": 5.102, "c": 17.914}, "sites": [["Na", "2a", 0, 0, 0], ["Na", "4d", 0, 0.5, 0.1898], ["Li", "2b", 0, 0, 0.5], ["Ti", "4d", 0, 0.5, 0.375], ["F", "8e", 0.1489, 0.2956, 0.3004], ["F", "8e", 0.1538, 0.2816, 0.4493], ["F", "8e", 0.2106, 0.7956, 0.8847]], "relaxed_in": "r²SCAN", "starting_structure": "a calculated one from the Materials Project"}, "values": {"r²SCAN_gap_without_the_coupling_eV": 5.54, "r²SCAN_gap_with_the_coupling_eV": 5.53, "valence_top_at": "near k = (0.25, 0, 0.5)", "conduction_bottom_at": "Γ", "valence_spin_splitting_meV": 10, "conduction_spin_splitting_meV": 0, "conduction_spin_splitting_coefficient_α_eV_Å": "under 0.05"}, "ground_state": {"method": "r²SCAN", "program": "dft", "energy_above_hull_meV_per_atom": 0, "magnetic_order": "none"}, "notes_on_the_results": {"notes": ["Without the coupling, neither edge is a threefold level that lies clear of the other bands, so no split-off energy is given.", "Spins at the valence edge: the band's two branches lie 10 meV apart. The edge is a valley away from the k-points at which time reversal makes them meet, so it has no linear coefficient. Of such points the band comes nearest to the edge at X, 34 meV lower, near which its branches part by 2αk, with α of 0.21 eV Å along [1 0 0] and next to nothing across it.", "Spins at the conduction edge: the band's two branches lie within 1 meV of each other. Near Γ they have no splitting that is linear in k, or one with a coefficient under 0.05 eV Å."]}, "run_times": {"this_property": ["r²SCAN+SOC single point with band energies (36 atoms, 32 k-points, with a search for the band edges over many further k-points): 3.0 min on 16 vCPUs (Intel Xeon)."]}}